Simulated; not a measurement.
{"title": "First ligand exchange, on hydroxylated rutile SnO₂(110), with 4.7 terminal OH and 4.7 bridging OH per nm²: Ti(NMe₂)₄ binds at O–H and loses NMe₂ as HNMe₂", "sort": "first ligand exchange", "process": "Steps of this sort occur in a precursor's half-cycle of atomic layer deposition. These molecules and this surface are one of many combinations that were calculated for comparison, and need not be a working process.", "equation": "O–H* + Ti(NMe₂)₄ → O–Ti(NMe₂)₃* + HNMe₂", "notation": "A star marks what is bound to the surface. NMe₂ is dimethylamido.", "surface": "hydroxylated rutile SnO₂(110), with 4.7 terminal OH and 4.7 bridging OH per nm²", "molecules": ["Ti(NMe₂)₄, tetrakis(dimethylamido)titanium (TDMAT)", "HNMe₂, dimethylamine"], "series": [{"series": "on several surfaces: Ti(NMe₂)₄ binds at X–H and loses NMe₂ as HNMe₂", "what_changes": "the surface", "here": "hydroxylated rutile SnO₂(110), with 4.7 terminal OH and 4.7 bridging OH per nm²"}, {"series": "on hydroxylated rutile SnO₂(110), with 4.7 terminal OH and 4.7 bridging OH per nm²: M(NMe₂)₄ binds at O–H and loses NMe₂ as HNMe₂", "what_changes": "the central atom M", "here": "Ti"}, {"series": "on hydroxylated rutile SnO₂(110), with 4.7 terminal OH and 4.7 bridging OH per nm²: TiL₄ binds at O–H and loses L as HL", "what_changes": "the ligand L", "here": "NMe₂"}], "method": {"slab": "The slab was cut from the bulk crystal, with 4 trilayers, of which the lowest 2 are held. Water was split on it, at places that were sought with the learned potential PET-MAD and ranked in r²SCAN+rVV10. Its back has the same ending, which is held too. The cell has r²SCAN+rVV10's own lattice constants. Binding on this face changes with the number of layers. On the bare slab, split water is bound about 0.1 eV (6%) more weakly than with five or six. For this record DFT relaxed all but the 90 held atoms of the slab's 180 (Sn₄₈H₂₄O₁₀₈), in a periodic cell of 11.71 by 11.71 Å at 70° (1.29 nm²) that is 35 Å high.", "dft": "Plane-wave PAW DFT in our DFT code, with a cutoff of 540 eV (around which the plane waves fade out), the Γ point alone, Gaussian smearing of 0.01 eV and a dipole correction. Each gas is one molecule in a box, at the same cutoff. Structures were converged on r²SCAN+rVV10's own forces, to 0.03 eV/Å unless a doubt says otherwise, by our optimiser, in which a learned potential only chooses the next point. Each energy is then a single point with a search for lower electronic states, magnetic ones included. The values in HSE06-D3(BJ), rev-vdW-DF2 and RPBE are such single points on r²SCAN+rVV10's structures, and not those methods' own minima or saddles. RPBE has no dispersion term, so can put a state that dispersion binds, as it does a large adsorbed molecule, far too high.", "search": "Paths were searched with the potential PET-MAD (PET-MAD-S 1.6, learned from r²SCAN without spin), with D3(BJ) added. From 28 choices of reacting atoms it relaxed 224 poses with the bonds half made, tried to climb from 32 of them to saddles, and drove the bonds from 20 other starts, and found 26 paths, repeats included. The choices were of these sorts: at an OH bonded to one Sn, with that group's own hydrogen; at an OH bonded to two Sn, with that group's own hydrogen; at an OH bonded to two Sn, with the proton of a neighbour, an OH bonded to one Sn; at an OH bonded to one Sn, with the proton of a neighbour, an OH bonded to one Sn; at an OH bonded to one Sn, with the proton of a neighbour, an OH bonded to two Sn; at an OH bonded to two Sn, with the proton of a neighbour, an OH bonded to two Sn; at an OH bonded to two Sn, with that group's own hydrogen, from a start that also touches an OH bonded to one Sn; at an OH bonded to one Sn, with that group's own hydrogen, from a start that also touches an OH bonded to two Sn; and 3 more. A second learned potential made 188 further searches for saddles and relaxed 200 poses of the adsorbed gas. 5 of the lowest paths were then tried in DFT. The record gives one that runs downhill from the gas if there is one, and otherwise the lowest, preferring those without side reactions. A lower path, or another reaction altogether, may exist. Any barrier between the gas and the path's start wasn't searched for in DFT.", "zero_point_terms": "They are harmonic, from the vibrations of 20 atoms at and around the reacting bonds, with all the others held. Each is for r²SCAN+rVV10's own states, and needn't suit a method whose value is between others. None is given for a value whose free molecule isn't wholly among those atoms.", "warnings": "The optimiser's points go through the program's interface for dynamics, which can warn of a trajectory's energy whenever the search jumps to an unrelated structure. A real change of electronic state at a given structure shows against its single point, and is then listed as a doubt."}, "known_errors": ["This sort of step missed our check against measurements. Against 4 measured apparent activation energies, of silanes with silica's OH and of water with Al–CH₃, with zero-point terms added, r²SCAN+rVV10 was off by 0.27 eV on average (31% of their mean size), and too low in 2. On the same structures the error was 0.26 eV (30%) in HSE06-D3(BJ), 0.28 eV (33%) in rev-vdW-DF2, 0.48 eV (56%) in RPBE. Of 5 differences over 0.3 eV between those cases, r²SCAN+rVV10 had the right sign in 3, and was off by 0.45 eV (55%) on average. One reference was measured in supercritical CO₂, and one is our slope through two measured rates. No barrier of a metal precursor, or on a nitride, was checked. As a rough test of energies, one molecule's ligand exchanges in r²SCAN+rVV10 released this share of a whole cycle's measured heat, which includes the film's condensation: 72% for Al₂O₃.", "In 97 random steps of this kind, searched with one potential, a second search with twice the tries found a path more than 0.1 eV lower, or one with no barrier, in 16, where barriers averaged 0.9 eV. Three slower ones hadn't ended, and neither search can find a mechanism that wasn't among its routes.", "On our structures, mostly of non-metals, VASP's single points repeated 133 of r²SCAN+rVV10's barriers to 0.008 eV on average (1% of their mean size), and 159 reaction energies to 0.012 eV (1%). A finer k-mesh moved such values by under 0.01 eV on average (under 1%), and by 0.17 eV at most.", "Energies are electronic ones, extrapolated to no smearing, with no zero-point, thermal or entropy terms and no spin–orbit coupling. They hold for this slab and coverage, and the slab's size wasn't varied for this case."], "doubts": ["Some of these results are doubtful; see the notes after them."], "reacting_bonds": {"site_and_mechanism": "at an OH bonded to one Sn, with the proton of a neighbour, an OH bonded to two Sn", "bonds_to_form": ["H167–N192", "Ti181–O174"], "bonds_to_break": ["O161–H167"], "bonds_free_to_break_or_stay": ["Ti181–N192"]}, "outcome": "No barrier was found along this path. DFT followed it downhill to the reacted state. It starts 0.26 eV below the reactants apart, with the gas's nearest atom 2.7 Å from one of the surface's. The gas can also stay whole, as the adsorbed complex, and the barrier from that is unknown. The path's largest rise is from the path's end to the products apart.", "values": [{"quantity": "barrier from the path's start to its end", "definition": "No saddle was found, in r²SCAN+rVV10. The other methods didn't test that.", "eV": {"r²SCAN+rVV10": 0.0}}, {"quantity": "largest rise", "definition": "Each method's own largest rise from one state to a later one, between the reactants and the products, among the states that it calculated, but for the adsorbed complex. In r²SCAN+rVV10 it's from the path's end to the products apart.", "eV": {"r²SCAN+rVV10": 0.81, "HSE06-D3(BJ)": 0.64, "rev-vdW-DF2": 0.62, "RPBE": 0.53}, "agreement": "The slab's 3 methods with dispersion span 0.19 eV, or 23% of r²SCAN+rVV10's value.", "zero_point_term_to_add_eV": {"r²SCAN+rVV10": -0.09}}, {"quantity": "adsorption energy", "definition": "The energy of the adsorbed complex less that of the reactants apart. It's negative where the gas binds, before it reacts. Only places near the reacting sites were searched.", "eV": {"r²SCAN+rVV10": -0.9, "HSE06-D3(BJ)": -0.91, "rev-vdW-DF2": -0.82, "RPBE": 0.6}, "agreement": "The slab's 3 methods with dispersion agree on the sign, and span 0.09 eV, or 10% of r²SCAN+rVV10's value. RPBE, without dispersion, has the opposite sign to r²SCAN+rVV10."}, {"quantity": "reaction energy", "definition": "The energy of the products apart less that of the reactants apart. It's negative where the step releases energy. The surface after was relaxed from this path's end, and may not be in its lowest form.", "eV": {"r²SCAN+rVV10": -0.92, "HSE06-D3(BJ)": -1.08, "rev-vdW-DF2": -0.8, "RPBE": -0.05}, "agreement": "The slab's 3 methods with dispersion agree on the sign, and span 0.28 eV, or 30% of r²SCAN+rVV10's value. RPBE, without dispersion, has the same sign as r²SCAN+rVV10."}, {"quantity": "reaction energy to the lowest product found", "definition": "The same equation's energy, to the lowest product of a separate search over sites and conformers, which a learned potential proposed and DFT relaxed. No path to that product was calculated. This case's series take this value. Its route or site, before it relaxed: at an OH bonded to two Sn, with that group's own hydrogen. In it O161 is bonded to Sn150, Sn147 and Ti181; Ti181 is bonded to N201, N210, N183, O174 and O161. It's the lower of the two in r²SCAN+rVV10, but in RPBE the product of the plain reaction energy lies lower.", "eV": {"rev-vdW-DF2": -1.22, "RPBE": 0.22}}, {"quantity": "reaction energy before anything leaves", "definition": "The energy of the path's end less that of the reactants apart.", "eV": {"r²SCAN+rVV10": -1.73, "HSE06-D3(BJ)": -1.72, "rev-vdW-DF2": -1.43, "RPBE": 0.53}, "agreement": "The slab's 3 methods with dispersion agree on the sign, and span 0.30 eV, or 17% of r²SCAN+rVV10's value. RPBE, without dispersion, has the opposite sign to r²SCAN+rVV10."}, {"quantity": "desorption energy of what leaves", "definition": "The energy of the products apart less that of the path's end. It includes the surface's relaxation afterwards, and no barrier to it was searched for.", "eV": {"r²SCAN+rVV10": 0.81, "HSE06-D3(BJ)": 0.64, "rev-vdW-DF2": 0.62, "RPBE": -0.59}, "agreement": "The slab's 3 methods with dispersion agree on the sign, and span 0.19 eV, or 23% of r²SCAN+rVV10's value. RPBE, without dispersion, has the opposite sign to r²SCAN+rVV10.", "zero_point_term_to_add_eV": {"r²SCAN+rVV10": -0.09}}], "notes": ["DFT's first path had no barrier, and ended on the surface, before anything left, at -1.73 eV from the reactants apart in r²SCAN+rVV10. It then tried the proposed paths whose products the potential put lower. That gave a path whose saddles and end reach -1.73 eV, and whose last energy, with any further reactions, is -0.92 eV. It was less sound or not clearly better, so this record gives the first. The first's last energy is -0.92 eV."], "states": {"about": "All of these are r²SCAN+rVV10's, unless a key names another method. An atom's number is its place in the cell, and a bonded neighbour is any atom within about 1.3 times the sum of the covalent radii, which at a saddle can be a mere contact. Energies count from the surface before the step, with any arriving gas far away. Stiff vibrations are the harmonic ones above 1300 cm⁻¹, of the atoms around the reacting bonds alone. A slab's gap and edges are those of the whole thin slab at its k-points, surface states and underside included, so they aren't the material's own. Where a molecule has no bound empty level, its LUMO is a state of its box. The dipole is the whole cell's, and is positive where its positive end is on top.", "in_order": [{"state": "the surface before the step", "is": "a minimum", "lengths_Å": {"O161–H167": 1.0}, "stiff_vibrations_per_cm": [3002, 3734], "bonded_neighbours_Å": {"O161": "H167 1.00, Sn150 2.10, Sn147 2.11", "H167": "O161 1.00", "O174": "H175 0.97, Sn144 2.02"}, "bader_charges_e": {"O161": -1.27, "H167": 0.64, "O174": -1.24}, "gap_eV": {"r²SCAN+rVV10": 2.29, "HSE06-D3(BJ)": 3.39}, "band_edges_from_the_vacuum_eV": {"r²SCAN+rVV10": {"highest_filled": -7.49, "lowest_empty": -5.2}, "HSE06-D3(BJ)": {"highest_filled": -8.39, "lowest_empty": -5.0}}, "dipole_e_Å": -0.01}, {"state": "the arriving gas", "is": "a molecule of TiC₈H₂₄N₄", "lengths_Å": {"Ti181–N192": 1.91}, "bonded_neighbours_Å": {"Ti181": "N192 1.91, N201 1.91, N210 1.91, N183 1.91", "N192": "C191 1.44, C193 1.45, Ti181 1.91"}, "bader_charges_e": {"Ti181": 2.07, "N192": -1.22}, "homo_lumo_gap_eV": {"r²SCAN+rVV10": 3.46, "HSE06-D3(BJ)": 4.55}}, {"state": "the adsorbed complex", "is": "a minimum off the path, the lowest that was found with the gas whole, which may lie at another site", "energy_eV": -0.9, "lengths_Å": {"Ti181–N192": 1.94, "N192–H180": 1.94, "Ti181–H180": 2.86}, "bonded_neighbours_Å": {"H180": "O171 0.98", "Ti181": "N183 1.90, N210 1.90, N201 1.94, N192 1.94", "N192": "C191 1.45, C193 1.46, Ti181 1.94"}, "bader_charges_e": {"H180": 0.61, "Ti181": 2.06, "N192": -1.21, "sum over the atoms from the gas": 0.14}, "gap_eV": {"r²SCAN+rVV10": 0.06, "HSE06-D3(BJ)": 0.35}, "dipole_e_Å": 0.45}, {"state": "the path's start", "is": "no minimum, but the point from which DFT's free relaxation began, as the potential's search placed it", "energy_eV": -0.26, "lengths_Å": {"H167–N192": 4.0, "Ti181–O174": 4.33, "O161–H167": 1.0, "Ti181–N192": 1.9}}, {"state": "the path's end", "is": "a minimum", "energy_eV": -1.73, "lengths_Å": {"H167–N192": 1.04, "Ti181–O174": 2.16, "O161–H167": 1.73, "Ti181–N192": 2.17}, "bonded_neighbours_Å": {"O161": "Sn150 2.00, Sn147 2.00", "H167": "N192 1.04", "O174": "H175 0.98, Sn144 2.11, Ti181 2.16", "Ti181": "N201 1.92, N183 1.93, N210 1.94, N192 2.17, O174 2.16", "N192": "H167 1.04, C193 1.47, C191 1.48, Ti181 2.17"}, "bader_charges_e": {"O161": -1.27, "H167": 0.48, "O174": -1.27, "Ti181": 2.12, "N192": -1.15}, "gap_eV": {"r²SCAN+rVV10": 0.48, "HSE06-D3(BJ)": 1.28}, "dipole_e_Å": 0.71}, {"state": "the surface after the step", "is": "a minimum", "lengths_Å": {"Ti181–O174": 1.93}, "stiff_vibrations_per_cm": [3076], "bonded_neighbours_Å": {"O161": "Sn150 1.99, Sn147 1.99", "O174": "H175 1.00, Ti181 1.93, Sn144 2.13", "Ti181": "N210 1.87, N201 1.89, N183 1.92, O174 1.93"}, "bader_charges_e": {"O161": -1.25, "O174": -1.28, "Ti181": 2.09}, "gap_eV": {"r²SCAN+rVV10": 1.04, "HSE06-D3(BJ)": 1.86}, "band_edges_from_the_vacuum_eV": {"r²SCAN+rVV10": {"highest_filled": -5.08, "lowest_empty": -4.04}, "HSE06-D3(BJ)": {"highest_filled": -5.7, "lowest_empty": -3.84}}, "dipole_e_Å": 0.82}, {"state": "the leaving gas", "is": "a molecule of C₂H₇N", "lengths_Å": {"H167–N192": 1.01}, "bonded_neighbours_Å": {"H167": "N192 1.01", "N192": "H167 1.01, C193 1.45, C191 1.45"}, "bader_charges_e": {"H167": 0.34, "N192": -1.03}, "homo_lumo_gap_eV": {"r²SCAN+rVV10": 5.15, "HSE06-D3(BJ)": 5.6}}]}, "structures": {"about": "Positions in Å of the reacting groups and the atoms that hold them, with the vacuum along +z. The slab is periodic in its plane, so two bonded atoms may be printed a cell apart. The minima and saddles are r²SCAN+rVV10's.", "the path's start": "Sn144 5.90 8.30 18.53; Sn147 2.68 10.12 18.44; Sn150 5.30 11.95 18.44; O161 4.08 10.91 19.81; H167 4.61 10.17 20.23; O174 5.65 8.77 20.49; H175 5.09 8.10 20.92; Ti181 5.74 8.75 24.81; C182 8.46 8.14 23.60; N183 7.60 8.99 24.38; C184 8.35 10.05 25.02; H185 9.07 8.72 22.89; H186 9.16 7.58 24.25; H187 7.89 7.41 23.03; H188 9.15 9.64 25.66; H189 7.71 10.67 25.65; H190 8.83 10.70 24.28; C191 3.18 10.06 24.12; N192 4.62 10.17 24.23; C193 5.07 11.53 24.10; H194 2.86 9.02 24.18; H195 2.67 10.62 24.93; H196 2.81 10.47 23.17; H197 4.72 12.15 24.94; H198 4.69 12.00 23.18; H199 6.16 11.58 24.08; C200 5.37 5.95 23.68; N201 4.94 7.03 24.54; C202 3.80 6.64 25.34; H203 6.19 6.25 23.03; H204 4.55 5.61 23.03; H205 5.70 5.08 24.27; H206 3.50 7.44 26.01; H207 2.93 6.38 24.71; H208 4.02 5.75 25.95; C209 4.86 9.94 27.49; N210 5.65 9.03 26.72; C211 6.45 8.15 27.55; H212 4.28 10.59 26.84; H213 4.15 9.40 28.15; H214 5.48 10.57 28.15; H215 7.04 7.47 26.93; H216 7.14 8.71 28.19; H217 5.82 7.54 28.21", "the path's end": "Sn144 5.90 8.30 18.57; Sn147 2.72 10.16 18.47; Sn150 5.26 11.94 18.49; O161 4.02 10.99 19.74; H167 4.56 10.29 21.23; O174 5.62 8.28 20.66; H175 4.84 7.71 20.73; Ti181 5.85 8.65 22.77; C182 8.61 7.88 22.12; N183 7.76 8.93 22.63; C184 8.51 9.82 23.51; H185 9.48 8.30 21.60; H186 8.99 7.24 22.93; H187 8.08 7.25 21.41; H188 8.95 9.27 24.35; H189 7.86 10.61 23.90; H190 9.33 10.29 22.95; C191 3.11 10.08 22.56; N192 4.54 10.31 22.27; C193 4.97 11.68 22.59; H194 2.84 9.06 22.25; H195 2.90 10.18 23.62; H196 2.49 10.78 22.00; H197 4.90 11.88 23.66; H198 4.35 12.40 22.04; H199 6.01 11.81 22.27; C200 5.61 5.72 22.26; N201 5.17 6.88 23.02; C202 4.11 6.52 23.94; H203 6.40 5.96 21.56; H204 4.78 5.28 21.69; H205 5.98 4.93 22.94; H206 3.81 7.38 24.53; H207 3.23 6.15 23.39; H208 4.43 5.71 24.61; C209 4.85 9.97 25.51; N210 5.65 9.15 24.64; C211 6.47 8.27 25.46; H212 4.20 10.64 24.97; H213 4.22 9.36 26.17; H214 5.49 10.58 26.17; H215 7.12 7.63 24.86; H216 7.10 8.85 26.15; H217 5.84 7.61 26.08"}, "notes_on_the_results": {"doubts": ["This path's product lies 0.6 eV above the lowest that was found in r²SCAN+rVV10, so the rise to it is this path's alone, and the step's may be far lower."]}, "run_times": ["search for the step's paths with the learned potential PET-MAD and D3(BJ) (217 atoms): 15,007 s on 16 vCPUs (AMD EPYC).", "first guesses at the step's saddles with the learned potential PET-MAD and D3(BJ) (217 atoms): 1,623 s on 16 vCPUs (AMD EPYC).", "searches for saddles and their ends with a learned potential, and not DFT, 3 runs (217 atoms): 38 to 379 s each on one shared H100.", "turning groups about their bonds, with no energies: 6 s on 4 vCPUs (AMD EPYC).", "relaxations with a learned potential, and not DFT, 2 runs (207 to 217 atoms): 36 to 88 s each on one shared H100.", "checks of the proposed structures with the learned potential PET-MAD and D3(BJ), 2 runs (217 atoms): 107 to 753 s each on 8 vCPUs (Intel Xeon).", "r²SCAN+rVV10 relaxation in our DFT code, with the learned potential PET-MAD choosing the steps, 12 runs (180 to 217 atoms): 66 to 898 s each on 16 vCPUs (AMD EPYC, Intel Xeon).", "r²SCAN+rVV10 single point in our DFT code, with a search for lower electronic states, 16 runs (180 to 217 atoms): 106 to 1,018 s each on 16 vCPUs (AMD EPYC, AMD EPYC 9755, Intel Xeon, Intel Xeon 6975P-C, Intel Xeon Platinum 8488C).", "r²SCAN+rVV10 relaxation of a molecule in our DFT code, with the learned potential PET-MAD choosing the steps (37 atoms): 52 s on 16 vCPUs (AMD EPYC).", "r²SCAN+rVV10 single point of a molecule in our DFT code, with a search for lower electronic states (37 atoms): 44 s on 16 vCPUs (AMD EPYC).", "r²SCAN+rVV10 search for saddles and their ends in our DFT code, with the learned potential PET-MAD choosing the steps, 2 runs (217 atoms): 2,251 to 2,989 s each on 16 vCPUs (AMD EPYC).", "search for the lowest product with the learned potential PET-MAD and D3(BJ) (217 atoms): 1,528 s on 16 vCPUs (AMD EPYC).", "r²SCAN+rVV10 relaxation of a molecule in our DFT code, with the learned potential PET-MAD choosing the steps, 4 runs (10 atoms): 21 to 73 s each on 8 vCPUs (AMD EPYC, Intel Xeon).", "r²SCAN+rVV10 single point of a molecule in our DFT code, with a search for lower electronic states, 4 runs (10 atoms): 19 to 40 s each on 8 vCPUs (AMD EPYC, AMD EPYC 9755).", "rev-vdW-DF2 single point in our DFT code, with a search for lower electronic states, 2 runs (180 to 207 atoms): 101 to 1,084 s each on 16 vCPUs (AMD EPYC, Intel Xeon).", "RPBE single point in our DFT code, with a search for lower electronic states, 2 runs (180 to 207 atoms): 91 to 179 s each on 16 vCPUs (AMD EPYC).", "HSE06-D3(BJ) single point in our DFT code, with a search for lower electronic states (207 atoms): 23 s on one H100.", "rev-vdW-DF2 single point of a molecule in our DFT code, with a search for lower electronic states (37 atoms): 24 s on 16 vCPUs (AMD EPYC).", "RPBE single point of a molecule in our DFT code, with a search for lower electronic states (37 atoms): 13 s on 16 vCPUs (AMD EPYC).", "HSE06-D3(BJ) single point of a molecule in our DFT code, with a search for lower electronic states (37 atoms): 13 s on one H200.", "rev-vdW-DF2 single point of a molecule in our DFT code, with a search for lower electronic states, 2 runs (10 atoms): 15 to 20 s each on 8 vCPUs (AMD EPYC).", "RPBE single point of a molecule in our DFT code, with a search for lower electronic states, 2 runs (10 atoms): 8 to 13 s each on 8 vCPUs (AMD EPYC).", "HSE06-D3(BJ) single point of a molecule in our DFT code, with a search for lower electronic states, 2 runs (10 atoms): 19 to 24 s each on 8 vCPUs (AMD EPYC).", "HSE06-D3(BJ) single point in our DFT code, with a search for lower electronic states (180 atoms): 17 s on one H200.", "rev-vdW-DF2 single points on 3 structures in our DFT code, with a search for lower electronic states, 2 runs (217 atoms): 675 to 891 s each on 16 vCPUs (AMD EPYC, Intel Xeon).", "RPBE single points on 3 structures in our DFT code, with a search for lower electronic states, 2 runs (217 atoms): 318 to 593 s each on 16 vCPUs (AMD EPYC, Intel Xeon).", "HSE06-D3(BJ) single points on 3 structures in our DFT code, with a search for lower electronic states, 2 runs (217 atoms): 74 to 76 s each on one H100.", "r²SCAN+rVV10 force constants by finite differences in our DFT code, 9 runs (37 to 217 atoms): 469 to 2,716 s each on 16 vCPUs (AMD EPYC, Intel Xeon).", "r²SCAN+rVV10 force constants by finite differences in our DFT code, 2 runs (10 atoms): 162 to 179 s each on 8 vCPUs (AMD EPYC)."]}